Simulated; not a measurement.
{"formula": "Ba2CaSeO6", "space_group": "Fm-3m", "property": "Seebeck coefficient against doping and temperature", "of": {"carriers": "electrons"}, "method": {"name": "Boltzmann equation at a constant relaxation time, on r²SCAN's bands with spin–orbit coupling", "program": "The DFT code and BoltzTraP2 26.3.1", "known_error": "In our only tests with gaps over 1 eV in r²SCAN, on three oxides and TiCoSb, whose gaps reach 2.2 eV, it fell short of all 14 measured coefficients, typically by a third."}, "notes": ["BoltzTraP2 interpolated the bands from 57 k-points that symmetry leaves distinct, and misses further points near the edges by about 1 meV.", "Each mass is that of one parabolic band with as many electrons and the same conductivity or Seebeck coefficient.", "While one sign of carrier conducts, the coefficient depends on how the relaxation time changes with energy, and not on its length. The second set of values has scattering in proportion to the density of states, which in doped crystals missed measurements by more, nearly always falling short, and sometimes had the wrong sign.", "Doping only moves the Fermi level in the static crystal's bands, which is crude at 10²¹ per cm³. Phonon drag and polarons are left out, and whether the crystal can be so doped or so heated isn't calculated.", "The remaining notes are on the crystal's structure and ground state.", "The gap in r²SCAN is typically 20 to 30% too narrow, by our tests."], "structure": {"cell": {"a": 8.203}, "sites": [["Ba", "8c", 0.25, 0.25, 0.25], ["Ca", "4a", 0, 0, 0], ["Se", "4b", 0.5, 0.5, 0.5], ["O", "24e", 0.2785, 0, 0]], "relaxed_in": "r²SCAN", "starting_structure": "a calculated one from the Materials Project"}, "values": {"net_doping_per_cm3": [1e+18, 1e+19, 1e+20, 1e+21], "seebeck_coefficient_microvolt_per_K": {"300 K": [-415, -224, -76, -48], "600 K": [-511, -315, -143, -84], "900 K": [-584, -387, -209, -111]}, "seebeck_coefficient_with_scattering_by_density_of_states_microvolt_per_K": {"300 K": [-362, -176, -43, 21], "600 K": [-451, -257, -85, 30], "900 K": [-505, -308, -123, 14]}, "conductivity_over_relaxation_time_1e18_per_ohm_m_s": {"300 K": [0.049, 0.49, 4.5, 29], "600 K": [0.046, 0.45, 4.2, 28], "900 K": [0.04, 0.4, 3.7, 25]}, "fermi_level_above_the_conduction_band_bottom_eV": {"300 K": [-0.06, 0.01, 0.13, 0.42], "600 K": [-0.18, -0.05, 0.11, 0.39], "900 K": [-0.32, -0.14, 0.06, 0.36]}, "conductivity_mass_in_electron_masses": {"300 K": [0.57, 0.58, 0.63, 0.96], "600 K": [0.62, 0.62, 0.67, 1.0], "900 K": [0.7, 0.71, 0.76, 1.1]}, "seebeck_mass_in_electron_masses": {"300 K": [0.54, 0.55, 0.56, 1.6], "600 K": [0.57, 0.57, 0.61, 1.5], "900 K": [0.67, 0.68, 0.74, 1.4]}, "highest_power_factor_over_relaxation_time_1e10_W_per_m_K2_s": {"300 K": 6.7, "600 K": 19, "900 K": 31}, "doping_at_that_power_factor_per_cm3": {"300 K": 1e+21, "600 K": 1e+21, "900 K": 1e+21}, "seebeck_coefficient_at_that_power_factor_microvolt_per_K": {"300 K": -48, "600 K": -84, "900 K": -111}, "with_a_coefficient_of_at_least_100_microvolt_per_K": {"highest_power_factor_over_relaxation_time_1e10_W_per_m_K2_s": {"300 K": 2.9, "600 K": 9.5}, "doping_at_that_power_factor_per_cm3": {"300 K": 3e+19, "600 K": 3e+20}, "seebeck_coefficient_at_that_power_factor_microvolt_per_K": {"300 K": -137, "600 K": -101}}, "gap_of_these_bands_eV": 3.07}, "ground_state": {"method": "r²SCAN", "program": "dft", "energy_above_hull_meV_per_atom": 0, "magnetic_order": "none"}, "notes_on_the_results": {"notes": ["The bands have a gap of 3.07 eV, against a gap of 3.07 eV without spin–orbit coupling.", "Within 0.3 eV of their bottom, the conduction bands have minima at Γ (one valley).", "The highest power factor is sought among the dopings of 10¹⁷ to 10²¹ per cm³ that give the coefficient the carriers' own sign, and leave the Fermi level within 0.5 eV of the gap. At 300, 600 and 900 K it is still rising at one of those limits. At 300 and 600 K its coefficient is under 100 μV/K in size, so the carriers' own conduction of heat would leave a poor thermoelectric."]}, "run_times": {"this_property": ["r²SCAN+SOC single point with band energies, 2 runs (10 atoms, 4×4×4 k-mesh): 10 s (bands at 2 k-points) and 16 s (bands at 20 k-points) on 4 vCPUs (AMD EPYC).", "r²SCAN+SOC single point with band energies (10 atoms, 4×4×4 k-mesh, bands at 59 k-points): 10 s on 16 vCPUs (AMD EPYC).", "BoltzTraP2, band interpolation and Boltzmann transport (10 atoms, 8 bands, 57 irreducible k-points): 6 s on 4 vCPUs (AMD EPYC).", "BoltzTraP2, band interpolation and search for valleys (10 atoms, 8 bands, 57 irreducible k-points): 2 s on 4 vCPUs (AMD EPYC).", "Together these used 4.9 vCPU-minutes."]}}